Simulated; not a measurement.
{"formula": "DyPSe3S", "space_group": "P-1", "property": "point defect", "of": {"defect": "Br on Se's site", "site": ["Se", "2i", 0.4267, 0.2612, 0.3841]}, "method": {"name": "r²SCAN+rVV10 supercell at one k-point, searched from several starting structures in PBEsol, corrected for its size, and set against HSE06's band edges", "program": "VASP 6.6.1, with our DFT code for the band edges and the permittivity, and pydefect 0.10.1 for the correction"}, "notes": ["Br₂ is taken as no richer than at 1000 K and 1 bar, and all else is at 0 K.", "The remaining notes are on the crystal's structure and ground state.", "Dy is calculated as trivalent, with its 4f electrons held in the core, so their moment and levels are left out. Its PAW file is pslibrary's, regenerated with an added f projector that was set by agreement with VASP.", "The gap in r²SCAN+rVV10 is typically 20 to 30% too narrow, by our tests."], "caution": "Some of these results are doubtful; see the notes after them.", "values": {"host_band_gap_eV": 2.12, "stable_charges": [1, 0, -1], "transition_levels": [{"charges": "+1/0", "above_valence_band_eV": 1.17, "below_conduction_band_eV": 0.95}, {"charges": "0/-1", "above_valence_band_eV": 1.36, "below_conduction_band_eV": 0.77}], "formation_energy_with_fermi_level_at_valence_band_top_eV": {"+1": 0.04, "0": 1.22, "-1": 2.57}, "formation_energy_with_fermi_level_in_mid_gap_eV": 1.11, "growth_for_these_energies": {"favours_the_defect": "most", "chemical_potentials_from_elements_at_0_K_eV": {"Br": -1.08, "Se": -0.14}, "in_equilibrium_with": ["the phases into which the crystal would decompose, in its place", "Br₂ gas at 1000 K and 1 bar", "solid DyPSe₄ from OQMD", "solid Dy₈Se₁₅ (structure by analogy)", "solid PSe from the Materials Project"]}, "unpaired_electrons": {"+1": 0, "0": 1, "-1": 0}, "capture_of_a_carrier": {"charge_before": 0, "captures": "hole", "zero_phonon_line_eV": 1.17, "relaxation_energy_eV": 0.66, "mean_phonon_energy_meV": 16, "huang_rhys_factor": 40.6, "classical_barrier_to_nonradiative_capture_eV": 0.1, "emission_peak_if_radiative_eV": 0.51, "emission_width_at_300_K_eV": 0.44}}, "structure": {"cell": {"a": 6.641, "b": 6.8, "c": 7.163, "alpha": 84.93, "beta": 88.43, "gamma": 80.18}, "sites": [["Dy", "2i", 0.2116, 0.1968, 0.0656], ["P", "2i", 0.3076, 0.7705, 0.7989], ["Se", "2i", 0.0737, 0.0423, 0.7344], ["Se", "2i", 0.1222, 0.5321, 0.7683], ["Se", "2i", 0.4267, 0.2612, 0.3841], ["S", "2i", 0.3951, 0.7777, 0.073]], "relaxed_in": "r²SCAN+rVV10", "starting_structure": "a calculated one from the Open Quantum Materials Database"}, "ground_state": {"method": "r²SCAN+rVV10", "program": "our DFT code", "energy_above_hull_meV_per_atom": 12, "magnetic_order_without_4f_moments": "none"}, "notes_on_the_results": {"notes": ["Charges from +1 to −1 were calculated, in a supercell of 48 atoms whose images lie 11.0 Å apart. There, at one mean-value k-point, away from Γ, VASP relaxed twelve defect structures with PBEsol, and then, with r²SCAN+rVV10, the best at each charge that the defect held. A relaxation stops, often at its first step in the second functional, once it is predicted to gain under 4 meV more in the first or 8 meV in the second, and that gain is counted. One that runs out of steps may have up to 50 meV left. The size correction (after Kumagai and Oba) uses a static permittivity of 5.5 to 10.9 by axis. Of three sites it is on the one that is lowest at a charge of +1, by 0.11 and 0.12 eV in PBEsol. Its other charges were started only there, and on another site its levels may differ.", "Aligned by the mean electrostatic potential, HSE06's valence-band top lies 0.29 eV below r²SCAN+rVV10's, and its conduction-band bottom 0.27 eV above r²SCAN+rVV10's, whose gap is 1.57 eV with the supercell's settings. The 4f electrons of Dy are held in the core, so any band edge, level or trapping that they would bring is left out. Unless it is said below, a deep level stays put while those edges move, so its depth changes by that edge's shift.", "At a charge of +1, it has 1 P at 2.32 Å and 1 Dy at 2.97 Å, where Se had 1 P at 2.16 Å and 1 Dy at 2.83 Å. At a charge of 0, with one unpaired electron and 78% of the atoms' spin on one P, one Br and two Se, it has 1 P at 2.70 Å and 1 Dy at 2.76 Å, where Se had 1 P at 2.16 Å and 1 Dy at 2.83 Å, and lies 0.4 Å off the site. At a charge of −1, it has 1 Dy at 2.65 Å and 1 P at 2.95 Å, where Se had 1 P at 2.16 Å and 1 Dy at 2.83 Å, and lies 0.7 Å off the site.", "The competing phases have Dy only as trivalent, so a real phase with another valence could raise the defect's least cost. These energies put the crystal 12 meV per atom above its competing phases of other formulas, which is within the functional's error, so it is taken as level with them, which narrows the chemical potentials' range or fixes them.", "At a charge of 0 the defect can capture a hole from the valence-band top, which frees 1.17 eV. The atoms then move, by 6.5 amu^½ Å in mass-weighted distance, and give 0.66 eV to phonons, so the emission peaks at 0.51 eV. Of that relaxation, 0.07 eV is the correction for the cell's size, mostly for the ions' polarisation beyond it. The motion and its forces are only those within the cell. By the forces that set off that motion, the phonons' mean energy is 16 meV, and so the Huang–Rhys factor is 41. That makes the band 0.25 eV wide at half its height in the cold, and 0.44 eV at 300 K. The two states' parabolas cross 0.10 eV up, which is the classical barrier to capture without light. Any error in HSE06's gap passes into these energies. Stiff modes rule the phonons' mean energy, so the Huang–Rhys factor is a lower bound. The hole is taken from its band's edge, though by this method it first traps itself in this crystal, by 0.25 eV, which would lower the zero-phonon line by as much. In our tests in GaN, this method's emission peaks were 0.15 to 0.9 eV too low.", "The charge 0 is stable by only 0.09 eV, which is within this method's error, so it may not be stable at all. Only the nearest neighbours are listed, so longer bonds may be left out."], "on_the_method": {"known_error": "Twenty donors' levels were 0.15 eV from measured ones on average, but the seven deeper than 0.1 eV were 0.4 off and the worst 1.4; formation energies were 0.5 eV off for Schottky and Frenkel pairs, nearly all in halides, and a like calculation of neutral oxygen vacancies was 0.8 eV off."}}, "run_times": {"this_property": ["Our DFT code, r²SCAN single point (12 atoms, 36 k-points): 14 s on 4 vCPUs (Intel Xeon).", "Our DFT code, r²SCAN single point (12 atoms, 140 k-points): 19 s on 16 vCPUs (Intel Xeon).", "Our DFT code, r²SCAN single point with band energies, 2 runs (12 atoms, 36 k-points): 10 s (bands at 66 k-points) and 12 s (bands at 126 k-points) on 16 vCPUs (AMD EPYC).", "Our DFT code, r²SCAN single point with band energies, 2 runs (12 atoms): 24 s (36 k-points, bands at 15 k-points) and 33 s (60 k-points, bands at 4 k-points) on 4 vCPUs (Intel Xeon).", "Our DFT code, HSE06 single point with band energies (12 atoms, 36 k-points, bands at 5 k-points): 3.9 min on 16 vCPUs (AMD EPYC).", "Our DFT code, r²SCAN DFPT Γ-point phonons, permittivity and Born charges with their ground state (12 atoms, 48 k-points, 576-point k-mesh for the field's response in a reduced basis): 11 min on 16 vCPUs (AMD EPYC).", "pydefect, finite-size charge corrections, 13 runs: 3 to 4 s each on 4 vCPUs (AMD EPYC), summing to 50 s.", "Its runs, timed or not, include those on the perfect crystal, and any on an element, but not those behind its hull of competing phases."]}}